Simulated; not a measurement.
{"formula": "Y2PdZn3Al4", "space_group": "P-4m2", "property": "optical response and colour of a metal", "method": {"name": "r²SCAN", "program": "dft", "known_error": "In our tests on 21 metals, its reflectance near 633 nm missed the measured one by 4 percentage points in the median, but by 19 to 28 in copper, TiN and AuAl₂, and in an earlier test by 38 in VN."}, "notes": ["The spectrum is that of independent particles, without local fields or spin–orbit coupling. The free electrons' damping isn't calculated, but taken as 0.1 eV. The transitions between bands are smeared by 0.1 eV, and their lifetimes, which would smooth peaks and dips, are left out.", "A reflectance is a flat surface's at normal incidence, and the colour is that of its mirror reflection in daylight. They and ε are means over polarisations. The film is free-standing and has that mean ε, and the sunlight is AM1.5G. The sphere is far smaller than the wavelength, and a value for a range is a mean over photon energy. The dip is the lowest clear local minimum from 390 to 750 nm, and its place is only rough.", "The lowest plasmon is taken as the first energy at which ε₁ rises through zero with an ε₂ under 2, or under 5 if that zero is sharp. The strongest peak of energy loss can lie far higher. Over 8 eV ε₁ often grazes zero, so the plasmon can be many eV wide, and another zero could have counted. Its energy hasn't been tested against measurement."], "structure": {"cell": {"a": 4.137, "c": 10.667}, "sites": [["Y", "2g", 0, 0.5, 0.2495], ["Pd", "1a", 0, 0, 0], ["Zn", "1b", 0.5, 0.5, 0], ["Zn", "2g", 0, 0.5, 0.6412], ["Al", "1c", 0.5, 0.5, 0.5], ["Al", "1d", 0, 0, 0.5], ["Al", "2g", 0, 0.5, 0.8698]], "relaxed_in": "r²SCAN", "starting_structure": "a calculated one from the Alexandria database"}, "values": {"unscreened_plasma_energy_of_free_electrons_eV": 5.09, "polarisation_of_plasmon_and_onset": "none, as they are those of the mean ε", "lowest_plasmon_eV": 13.94, "interband_onset_eV": null, "reflectance_percent": {"450 nm": 53, "550 nm": 53, "633 nm": 53, "650 nm": 53}, "permittivity_at_633_nm": {"ε1": -0.11, "ε2": 19}, "dip_in_reflectance": {"wavelength_nm": 400, "reflectance_percent": 50}, "interband_ε2": {"0.5 eV": 57, "0.75 eV": 30, "1 eV": 26, "1.25 eV": 22, "1.5 eV": 19, "2 eV": 19, "3 eV": 14, "5 eV": 7.5}, "plasmonic_quality_−ε1/ε2_at_633_nm": 0.01, "colour_CIELAB": {"L*": 78, "a*": 0, "b*": 0, "C*": 0}, "sunlight_absorbed_by_an_opaque_piece_percent": 40, "daylight_through_a_10_nm_film_percent": 24, "width_of_hyperbolic_range_eV": 0.0, "absorption_of_a_small_sphere_in_water_um2_per_um3": {"400 to 700 nm": 15, "700 to 1350 nm": 6.3}, "mean_interband_ε2_from_800_to_2500_nm": 28}, "ground_state": {"method": "r²SCAN", "program": "dft", "energy_above_hull_meV_per_atom": 48, "magnetic_order": "none"}, "notes_on_the_results": {"notes": ["With the transitions between bands, the lowest plasmon lies at 13.94 eV, where the mean ε₁ rises through zero and ε₂, with the free electrons' part, is 0.48.", "The mean ε₂ of the transitions between bands is already over 1 at 0.3 eV, the lowest energy that is looked at, so no onset is given. A clear window, in which it stays under 1 just above the plasmon, is looked for only where the plasmon lies under 5 eV.", "At 633 nm, depending on the polarisation, it reflects 55% across c and 50% along c, a contrast of 5 points.", "The absorption of a small sphere of it in water has no strong, clear peak between 0.5 and 5 eV, but rises to 69 μm² per μm³ by 5 eV. The sphere's plasmon needs ε₁ near −3.5 and a small ε₂.", "From 2.01 eV to 2.52 eV, ε₁ is negative for one polarisation and positive for another, and that is the widest of several such stretches. But to count as hyperbolic it has to be larger in size than ε₂ in both, and no such range is 0.05 eV wide. Within that stretch it comes nearest at 2.16 eV, where ε is −1.6 + 20i across c and 0.51 + 16i along c."]}, "run_times": {"this_property": ["r²SCAN single point with independent-particle optics (10 atoms, 324 k-points, 162-point k-mesh for the optics, 115 bands, k·p interpolation between the k-points): 76 s on 4 vCPUs (AMD EPYC)."]}}